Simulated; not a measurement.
{"formula": "CaBi2HfO6", "space_group": "R3", "property": "point defect", "of": {"defect": "Al on Hf's site"}, "method": {"name": "HSE06 supercell at one k-point, with the atoms held where r²SCAN left them after a search in PBEsol, and corrected for its size", "program": "VASP 6.6.1, with our DFT code for the band gap and the permittivities, and pydefect 0.10.1 for the correction"}, "notes": ["Charges from +1 to −1 were calculated, in a supercell of 60 atoms whose images lie 10.3 Å apart. There, at one mean-value k-point, away from Γ, VASP relaxed nine defect structures with PBEsol, and then, with r²SCAN, the best at each charge that the defect held. A relaxation stops, often at its first step in the second functional, once it is predicted to gain under 4 meV more in the first or 8 meV in the second, and that gain is counted. One that runs out of steps may have up to 50 meV left. The size correction (after Kumagai and Oba) uses a static permittivity of 24 to 36 by axis.", "This Al has no valence electron left to give once the defect's charge is −1, so at +1 the further holes are on the host's atoms. Only the nearest neighbours are listed, so longer bonds may be left out.", "In such a compound of Bi, HSE06's gap may be too wide as well as too narrow, and the levels' depths err with it.", "The remaining notes are on the crystal's structure and ground state.", "With spin–orbit coupling a gap in r²SCAN is usually too narrow, so it needn't be nearer the real one than the gap without."], "caution": "Some of these results are doubtful; see the notes after them.", "values": {"host_band_gap_eV": 4.29, "stable_charges": null, "transition_levels": [{"charges": "+1/-1", "above_valence_band_eV": null, "below_conduction_band_eV": null}]}, "structure": {"cell": {"a": 5.913, "c": 14.847}, "sites": [["Ca", "3a", 0, 0, 0], ["Bi", "3a", 0, 0, 0.2172], ["Bi", "3a", 0, 0, 0.7148], ["Hf", "3a", 0, 0, 0.5053], ["O", "9b", 0.0123, 0.4195, 0.78], ["O", "9b", 0.0284, 0.7519, 0.6079]], "relaxed_in": "r²SCAN", "starting_structure": "a calculated one from the Alexandria database"}, "ground_state": {"method": "r²SCAN", "program": "our DFT code", "energy_above_hull_meV_per_atom": 54, "magnetic_order": "none"}, "notes_on_the_results": {"notes": ["VASP then ran HSE06 on two of the defect's structures and on the perfect cell, with the atoms held. Those are the states that were stable in r²SCAN or might become so, and the hybrid hasn't tested any other charge. The valence-band top is the perfect cell's highest level, moved by r²SCAN's step from its k-point to the true top, and the gap of 4.3 eV is HSE06's by our DFT code. These values leave out spin–orbit coupling, which narrows the ground state's gap by 0.59 eV.", "The study in r²SCAN has these doubts. At a charge of +1, but for the move of the valence-band top to HSE06's, holes are bound hardly more deeply than in the perfect crystal, if at all, and may lie on the host. So that charge isn't counted. Whether a charge more positive than 0 is stable isn't known, since that turns on an energy that this method can't give. The hybrid ran only on its structures, so a level beside a charge of +1 isn't settled here either.", "As the Fermi level rises through the gap, the defect's charge seems to go from +1 to −1. (+1/−1) isn't settled: at a charge of 0, the search for a trapped hole found only one that has at most a quarter of its orbital on any one atom, and whose depth this method can't give. Such a carrier can still be a small polaron that one atom shares with its neighbours. By r²SCAN or r²SCAN+rVV10, with the self-interaction taken out, most that we examined had over two thirds of their orbital on seven atoms. Whatever that state's energy, the charges +1 and −1 cross 0.93 eV above the valence-band top and 3.35 eV below the conduction-band bottom, so the acceptor level is at least that deep. The charge of +1 may not be stable at all, since the state at a charge of 0 may lie lower.", "Counting from the valence-band top, the study from r²SCAN's energies, in the same gap, has (+1/−1) unsettled at 0.99 eV. Not all of that study's levels are settled.", "At a charge of −1, it has 6 O at 1.93 to 2.05 Å, where Hf had 6 O at 2.04 to 2.18 Å. At a charge of +1, it has 6 O at 1.94 to 2.18 Å, where Hf had 6 O at 2.04 to 2.18 Å.", "The remaining notes are on the crystal's structure and ground state.", "Without spin–orbit coupling, a wide gap in r²SCAN of an oxide of Bi is typically within about 10% of the measured edge of absorption."], "on_the_method": {"known_error": "Only two deep acceptors' levels were checked, which were 0.06 and 0.13 eV deeper than measured."}}, "run_times": {"this_property": ["Our DFT code, r²SCAN single point (10 atoms, 4×4×4 k-mesh): 7 s on 4 vCPUs (AMD EPYC).", "Our DFT code, HSE06 single point with band energies (10 atoms, 50 k-points, bands at 2 k-points): 36 s on 16 vCPUs (AMD EPYC).", "Our DFT code, r²SCAN single point with band energies (10 atoms, 5×5×5 k-mesh, bands at 4 k-points): 10 s on 4 vCPUs (AMD EPYC).", "Our DFT code, r²SCAN DFPT Γ-point phonons, permittivity and Born charges with their ground state (10 atoms, 4×4×4 k-mesh, further k-points of its own for the field's response): 26 s on 16 vCPUs (AMD EPYC).", "pydefect, finite-size charge corrections, 17 runs: 2 to 3 s each on 4 vCPUs (AMD EPYC), summing to 47 s.", "Its runs, timed or not, include those on the perfect crystal, and the semilocal search for the defect's structures."]}}